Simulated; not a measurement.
{"formula": "RaTc2O8", "space_group": "C2/m", "property": "refractive index and optical absorption", "method": {"name": "r²SCAN by independent particles, moved to HSE06's gap, without excitons, local fields, phonons or spin–orbit coupling", "program": "dft", "known_error": "In our tests on 54 crystals with direct gaps over 1.2 eV, it missed the refractive index measured below the gap by 3% on average, while Abbe numbers were about a quarter too high, and absorption near the edge was often only half the measured."}, "notes": ["The onsets share the error of HSE06's gap. In our tests on 35 oxides of early transition metals to which it gave over 4 eV, HSE06's gap was always wider than the measured one, mostly an edge of absorption, by 1.0 eV on average.", "Coordinates of k are in the reciprocal axes of the conventional cell.", "The remaining notes are on the crystal's structure and ground state.", "Nearly all the compounds of Ra from which the hull is built are copies of like elements' compounds, so a missing competing phase is likelier than usual.", "The gap in r²SCAN is typically 20 to 30% too narrow, by our tests."], "values": {"refractive_index_at_long_wavelengths": 2.01, "electronic_permittivity": 4.03, "refractive_index_at_589_nm": 2.07, "refractive_index_at_589_nm_by_polarisation": {"along b": 2.04, "at 10° from a": 2.07, "nearly perpendicular to the ab plane": 2.09}, "birefringence_at_long_wavelengths": 0.047, "birefringence_at_589_nm": 0.053, "abbe_number": 22, "onset_of_direct_absorption_at_1_per_μm_eV": 4.79, "onset_above_band_gap_eV": 0.14, "onset_of_direct_absorption_at_10_per_μm_eV": 4.85, "direct_absorption_at_589_nm_per_μm": 0, "efficiency_of_an_ideal_solar_cell_0.5_μm_thick_by_direct_absorption_percent": 0.0}, "structure": {"cell": {"a": 7.468, "b": 7.812, "c": 7.496, "beta": 120.54}, "sites": [["Ra", "2a", 0, 0, 0], ["Tc", "4i", 0.3858, 0, 0.695], ["O", "4i", 0.1889, 0, 0.7463], ["O", "4i", 0.2826, 0, 0.4316], ["O", "8j", 0.0385, 0.3226, 0.8083]], "relaxed_in": "r²SCAN", "starting_structure": "a guess, made by putting other elements into another crystal's structure, with its cell estimated from like compounds, by learned potentials and a fit to DFT's volumes"}, "ground_state": {"method": "r²SCAN", "program": "dft", "energy_above_hull_meV_per_atom": 0, "magnetic_order": "none"}, "notes_on_the_results": {"notes": ["Every transition is moved up by 1.04 eV, which makes the least direct gap 4.79 eV, as in HSE06. The band gap in HSE06 is 4.65 eV, and without phonons nothing is absorbed between the two.", "The transition across r²SCAN's least direct gap, at a point near k = (0.51, 0.58, −0.18), is weak: its Kane energy 2|p|²/m is 0.11 eV, as a mean over polarisations. The first transition at that point whose mean Kane energy is 1 eV or more lies 1.51 eV higher. But absorption is strong just above that gap, so the transition across the least direct gap doesn't describe the edge.", "The polarisations' onsets lie close together: their spread, from where one reaches 1 per μm to where all do, is 0.06 eV.", "Up to 12 eV, the mean ε₂, smoothed by 0.1 eV, has peaks of 8.8 at 5.3 eV, 5.3 at 7.7 eV, 7.1 at 9.0 eV and 3.8 at 11.3 eV."]}, "run_times": {"this_property": ["HSE06 single point with band energies (11 atoms, 45 k-points, bands at 8 k-points): 17 s on 16 vCPUs (Intel Xeon).", "r²SCAN single point with independent-particle optics, 2 runs (11 atoms, 100 k-points): 31 s (1 k-point for the optics, 37 empty bands) and 7.2 min (54 empty bands, k·p interpolation between the k-points) on 4 vCPUs (Intel Xeon).", "Together these used 35 vCPU-minutes."]}}